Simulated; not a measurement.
{"material": "amorphous Si₄₅Ba₃₀B₁₈La₇ oxide", "nominal_atomic_percent": {"B": 6.99, "Ba": 11.65, "La": 2.72, "O": 61.17, "Si": 17.48}, "how_its_cells_were_made": "The learned potential PET-MAD-S 1.6 cooled 6 melts of about 102 atoms (starting temperature 4000 to 4500 K) at 110 to 120 K/ps, with its pressure corrected to DFT's, to 45% of their starting temperature, and then to 300 K in a few ps. VASP, in r²SCAN+rVV10 without spin, then relaxed each glass's atoms and volume at 0 K. Springs kept the hot anions from pairing. So fast a quench leaves more disorder than a real glass has, and the composition may really crystallise or unmix.", "cell": "Number 2 of 6. One cell's values scatter about the glass's.", "atoms_in_the_cell": {"B": 7, "Ba": 12, "La": 3, "O": 63, "Si": 18}, "structure": {"method": "A learned potential's quench, last relaxed in r²SCAN+rVV10 by our DFT code.", "cubic_cell_side_angstrom": 11.691, "positions_angstrom": {"B": [[4.33, 4.45, 8.49], [8.39, 7.07, 5.46], [9.48, 11.14, 10.66], [0.85, 2.15, 7.49], [4.75, 0.08, 10.8], [9.52, 3.5, 4.06], [3.87, 3.58, 5.56]], "Ba": [[10.1, 10.74, 2.72], [11.45, 4.71, 6.28], [1.44, 10.28, 9.57], [2.02, 0.41, 1.18], [9.68, 9.34, 8.02], [4.2, 5.86, 11.46], [7.05, 4.26, 6.9], [6.5, 9.03, 10.29], [0.82, 5.73, 9.83], [6.06, 5.36, 3.29], [7.15, 1.17, 0.74], [7.07, 0.88, 8.56]], "La": [[10.85, 1.83, 9.9], [0.67, 11.55, 5.7], [3.02, 2.17, 9.78]], "O": [[4.14, 6.62, 5.28], [9.59, 11.68, 0.2], [11.21, 7.89, 3.19], [7.22, 10.45, 4.93], [0.56, 2.26, 6.17], [5.3, 8.14, 0.75], [1.01, 5.69, 2.77], [3.18, 11.6, 4.52], [10.6, 11.15, 9.77], [0.36, 7.34, 0.76], [8.22, 4.61, 0.6], [10.43, 3.27, 1.25], [3.57, 2.61, 0.37], [10.68, 9.52, 5.25], [9.8, 5.02, 10.21], [7.46, 5.13, 9.71], [0.07, 7.63, 8.18], [4.69, 5.62, 7.7], [5.28, 1.22, 10.23], [8.69, 4.05, 3.11], [8.04, 8.27, 6.09], [0.69, 3.22, 8.38], [3.78, 10.05, 2.42], [2.92, 4.48, 6.14], [10.18, 5.88, 1.87], [3.34, 4.63, 9.41], [3.89, 1.8, 2.83], [9.45, 1.94, 7.65], [6.95, 10.07, 7.61], [10.18, 0.56, 5.36], [5.78, 3.37, 1.7], [1.33, 9.75, 0.42], [0.55, 7.36, 5.57], [3.47, 4.44, 2.32], [2.86, 7.78, 1.6], [3.42, 11.52, 10.49], [5.51, 10.99, 11.6], [7.7, 1.18, 5.89], [2.34, 7.69, 10.71], [1.22, 10.45, 3.49], [8.43, 2.65, 10.47], [3.45, 2.27, 5.42], [4.99, 7.94, 3.29], [5.6, 0.81, 4.57], [5.43, 8.79, 5.85], [1.85, 5.02, 0.33], [1.25, 3.16, 2.19], [3.07, 8.97, 4.71], [9.22, 5.61, 7.67], [9.74, 6.96, 5.1], [9.14, 3.16, 5.32], [10.86, 3.39, 3.77], [8.29, 10.76, 10.09], [7.93, 0.6, 3.2], [5.08, 3.97, 5.16], [1.05, 1.61, 10.88], [4.95, 3.29, 8.26], [11.47, 1.08, 2.53], [8.68, 7.53, 9.57], [2.39, 6.89, 7.26], [1.23, 0.91, 8.01], [1.43, 9.54, 6.98], [7.51, 6.13, 5.18]], "Si": [[4.43, 8.13, 4.81], [4.09, 1.25, 4.34], [11.57, 6.7, 2.15], [9.42, 4.48, 1.68], [9.29, 1.64, 6.09], [4.23, 3.02, 1.75], [1.74, 8.22, 0.42], [7.16, 0.35, 4.56], [6.89, 9.43, 6.16], [1.12, 7.96, 7.01], [11.44, 2.63, 2.42], [8.42, 4.21, 10.7], [4.29, 8.55, 1.9], [2.76, 10.22, 3.71], [1.88, 4.62, 1.85], [3.52, 5.93, 6.61], [10.96, 8.03, 4.8], [8.85, 6.02, 9.15]]}}, "density": {"method": "The volume that VASP's r²SCAN+rVV10 gave after the learned potential's quench.", "known_error": "It was 4% from the measured density (root mean square) in 45 oxide glasses and dense films.", "g_per_cm3": 3.8}, "thermal_conductivity": {"method": "Calculated by the harmonic theory of Allen and Feldman, in r²SCAN+rVV10 without spin, by our plane-wave PAW DFT code. That relaxed the cell's atoms again at its volume, to 0.003 eV/Å, and found its force constants by perturbation theory, at 500 eV and Γ. They were interpolated to 4×4×4 wavevectors, with the long-ranged forces of the Born charges. A mode's diffusivity sums its couplings to the others by the heat flux, and we gave that sum's delta function a Gaussian's standard deviation of 1.2 meV, which is four spacings of the lower half of the modes. The modes have Bose–Einstein statistics, and the structure is frozen at every temperature. Anharmonicity, the long free paths of sound waves, any electrons' heat and a film's interfaces are left out.", "known_error": "It usually reads low, and it failed its check on films. For about 55 bulk oxide glasses at room temperature, it gave a median 0.8 of the measured value, and 0.65 to 1.1 for eight in ten. About a quarter of those were measured as diffusivities, which we multiplied by our own heat capacities. For 19 oxide and nitride films the median was 0.8 too, but that range was 0.5 to 1.6, and it predicted the changes between one laboratory's films no better than assuming none. In–Zn and In–Ga–Zn oxides read 0.45 to 0.75, and no oxide of Hf or Zr could be checked. Other temperatures are nearly unchecked, and the cold values can be much lower still, as Si₃N₄'s was at 100 K.", "cautions": ["Some of these results are doubtful; see the notes after them."], "at_300_k_w_per_m_k": 0.496, "along_x_y_and_z_at_300_k_w_per_m_k": [0.489, 0.562, 0.437], "by_temperature_w_per_m_k": {"100 K": 0.312, "150 K": 0.388, "200 K": 0.437, "250 K": 0.471, "300 K": 0.496, "400 K": 0.53, "500 K": 0.552, "600 K": 0.566}, "notes_on_the_results": {"cautions": ["In this cell, some interpolated modes away from Γ are imaginary, and are left out."]}}, "dielectric_response": {"method": "Perturbation theory in r²SCAN+rVV10 by our DFT code, on a shifted 2×2×2 mesh, with the ions' part from the harmonic modes at Γ. One soft mode can dominate that part in a cell.", "known_error": "These weren't themselves checked against measurements. In 356 oxide cells both constants were a median 2% above those of a method in VASP, whose static constant erred by about 25% against measured oxides. That one was 1.6 to 1.8 times too high for five of nine films with much La or Zr, and only 0.4 to 0.6 of the four highest measured constants, those of Nb₂O₅, SrTa₂O₆, LaLuO₃ and a bismuth borate.", "electronic_dielectric_constant": 2.71, "static_dielectric_constant": 9.27, "mean_born_charges_e": {"B": 2.0, "Ba": 2.64, "La": 3.8, "O": -1.8, "Si": 3.14}}, "run_times": ["r²SCAN+rVV10 relaxation, perturbation theory with a field and Allen–Feldman sums in our DFT code (103 atoms): 647 s on 16 vCPUs (AMD EPYC)."]}